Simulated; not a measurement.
{"formula": "Zr2Ag", "space_group": "Cmcm", "property": "electric field gradients and quadrupole couplings", "method": {"name": "r²SCAN", "program": "dft", "known_error": "In our tests on 74 crystals, 83 quadrupole couplings of various elements lay typically 10% from the measured ones, and within 25% four times in five, though small ones can be far off."}, "notes": ["The gradients are for atoms at rest. Vzz is the tensor's principal value of largest size. A coupling is the size of eQVzz/h, for the isotope's tabulated quadrupole moment Q (Stone, IAEA, INDC(NDS)-0833, 2021). A site's number counts its element's sites in the structure's order."], "caution": "Some of these results are doubtful; see the notes after them.", "values": {"sites": {"Zr1": {"Vzz_1e21_V_per_m2": -5.09, "asymmetry": 0.13, "Vzz_axis": "along b", "isotope": "91Zr", "quadrupole_coupling_size_MHz": 21.7, "highest_NQR_line_MHz": 6.48}, "Zr2": {"Vzz_1e21_V_per_m2": 3.68, "asymmetry": 0.19, "Vzz_axis": "along c", "isotope": "91Zr", "quadrupole_coupling_size_MHz": 15.7, "highest_NQR_line_MHz": 4.67}, "Ag": {"Vzz_1e21_V_per_m2": 2.61, "asymmetry": 0.58}}}, "structure": {"cell": {"a": 3.117, "b": 16.032, "c": 5.045}, "sites": [["Zr", "4c", 0, 0.1034, 0.25], ["Zr", "4c", 0, 0.7781, 0.25], ["Ag", "4c", 0, 0.446, 0.25]], "relaxed_in": "r²SCAN", "starting_structure": "a calculated one from the Open Quantum Materials Database"}, "ground_state": {"method": "r²SCAN", "program": "dft", "energy_above_hull_meV_per_atom": 78, "magnetic_order": "none"}, "notes_on_the_results": {"notes": ["At Ag, a coarser mesh of k-points may change the gradient by up to a quarter, or by 0.04 × 10²¹ V/m² where it is small.", "The remaining notes are on the crystal's structure and ground state.", "The crystal lies 78 meV per atom above another structure of this formula, a measured one (COD 1509570) in space group I4/mmm."]}, "run_times": {"this_property": ["r²SCAN single point with electric field gradients (6 atoms, 3,200 k-points): 23 s on 16 vCPUs (Intel Xeon).", "r²SCAN single point with electric field gradients (6 atoms, 1,440 k-points): 24 s on 4 vCPUs (Intel Xeon).", "Together these used 7.7 vCPU-minutes."]}}